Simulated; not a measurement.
{"material": "amorphous SiO₂/largely crystalline HfO₂ with an oxide layer of 75% B and 25% Ag", "family": "dipole layers between amorphous silica and largely crystalline hafnia", "design": {"dopant": "Ag", "codopant": "B", "share": 75}, "added_cations_1e14_per_cm2": {"Ag": 1.81, "B": 5.44}, "method": "Learned potentials made this structure. NEP89 quenched the two films, and PET-MAD relaxed them, and then, with every mass set to 25 u, melted the middle of the stack at 5000 K, held it at 3200 K for 4.5 ps, cooled it to 1400 K in 9 ps and then to 100 K, and relaxed it. r²SCAN at 500 eV (PAW, Γ point, dipole correction) then relaxed it for up to 12 steps, towards 0.12 eV/Å. Atoms tagged 0 stayed where the potentials put them, and those tagged 2 moved as one body. The undoped stacks' and crystalline oxides' values were calculated beforehand in the DFT code, with the same PAW files. A threshold shift is the vacuum step of a blank, which is the same stack with a layer of HfO₂, less this stack's.", "check_against_measurements": "This method missed its check: for six elements, differences between mean shifts were 0.32 V off, where 0.25 was allowed and predicting no change gives 0.44. That supports a large change's direction, and not its size. The other quantities are unchecked. No measured shift was compared for Ag. No measured shift was compared for B.", "limits": "There is no silicon channel, gate metal or fixed charge, and the layer was put at the interface by hand. The potentials have no explicit long-range electrostatics. PET-MAD's energies favour large dipoles more than r²SCAN's do, so it probably exaggerates differences between layers. The slab's free faces can set its gap. The melt's height is fixed by an assumed volume for each oxide, which the added thickness mostly repeats.", "note": "This is one small glass. Its step scatters from glass to glass by 0.6 to 1.2 V, depending on the layer, so only the mean of many is a prediction. A state's shares are as the DFT code divides it among the atoms, and another division would give other shares.", "zero_of_the_shifts": "The blank only adds HfO₂ to HfO₂, which should shift nothing, yet its vacuum step lies 0.26 ± 0.05 V from that of the stack with no layer, for an unknown cause. So the zero of these shifts is unsure by about that much, and those from the blank were mostly more negative than the measured ones.", "threshold_shift_of_all_cells_V": {"mean": -0.613, "standard_error": 0.095, "cells": 127, "mean_from_the_stack_with_no_layer": -0.352}, "r2SCAN": {"vacuum_step_hafnia_less_silica_eV": -2.292, "slab_gap_eV": 2.94, "highest_filled_state_shares": {"O": 0.34, "Si": 0.0, "Hf": 0.02, "B": 0.01, "Ag": 0.62}, "lowest_empty_state_shares": {"O": 0.41, "Si": 0.0, "Hf": 0.59, "B": 0.0, "Ag": 0.0}, "threshold_shift_V": 0.431, "largest_force_left_eV_per_angstrom": 0.09, "dopants": {"Ag": {"effective_coordination_number": 3.97, "oxygen_bond_angstrom": 2.421, "share_of_its_oxygens_on_Si": 0.12, "share_of_its_oxygens_on_Hf": 0.88}, "B": {"effective_coordination_number": 2.97, "oxygen_bond_angstrom": 1.375, "share_of_its_oxygens_on_Si": 0.47, "share_of_its_oxygens_on_Hf": 0.47}}, "Si_O_Si_bridges": 44, "oxygens_on_one_Si": 9, "O_O_bonds": 0}, "structure_from_the_learned_potentials": {"cell_angstrom": [10.5, 10.5, 29.0], "elements": "O O O O Si O Si O O O O O Si O O Si Si Si O Si Si O O O Si O Si O O Si O O O Si O O O O O Si Si O O Si O O O O O Si Si O O O O O O Si Si O Si O O O Si Si O O Si O O Si O Hf Hf O O O O O O O O O O O O Hf O O Hf Hf O O O Hf Hf O O Hf O Hf Hf O Hf Hf Hf Hf O O Hf O Hf O O O O O O O O O O Hf O O O O Hf Hf Hf Hf O O O O Hf O Hf O O Hf O O O O O O O B B O B O O Ag Ag B O O B B", "tags": "010011110010000101000110111100010010000011101100100010111111000110101101212112222211122112221222111211121121112222121111211121222112122222212111111111111111111111", "positions_angstrom": [[7.958, 3.794, 7.833], [6.149, 8.596, 10.294], [5.118, 6.359, 5.533], [9.864, 5.05, 6.282], [3.103, 9.225, 9.779], [3.06, 3.776, 9.782], [3.328, 4.069, 11.388], [4.736, 9.633, 12.615], [9.252, 0.925, 7.984], [0.346, 1.408, 5.851], [4.84, 3.767, 11.864], [6.62, 9.999, 7.847], [1.799, 3.466, 8.795], [5.679, 4.941, 7.621], [5.818, 0.955, 5.674], [1.168, 8.954, 11.704], [1.825, 1.175, 6.529], [6.033, 8.64, 11.985], [1.164, 7.209, 6.74], [4.845, 2.131, 6.224], [5.746, 4.946, 5.989], [6.418, 3.57, 9.869], [7.188, 2.346, 12.043], [1.703, 10.051, 6.534], [2.732, 2.244, 13.678], [4.938, 7.316, 12.377], [8.047, 6.288, 12.091], [7.087, 5.018, 11.899], [5.318, 7.782, 7.862], [0.31, 5.913, 7.314], [3.46, 8.271, 6.188], [5.231, 1.003, 11.287], [8.858, 8.914, 9.013], [5.643, 9.071, 8.796], [3.538, 7.769, 10.315], [2.117, 8.838, 8.613], [7.311, 4.863, 5.524], [4.976, 3.59, 5.472], [1.847, 2.175, 7.817], [2.095, 8.552, 7.014], [9.576, 7.576, 9.643], [0.246, 9.847, 12.687], [7.699, 0.71, 10.023], [9.296, 1.217, 6.355], [9.061, 5.781, 13.269], [2.432, 3.158, 12.37], [4.357, 10.012, 9.114], [9.771, 6.56, 8.339], [8.648, 6.728, 10.672], [6.4, 3.652, 8.305], [5.002, 7.804, 6.262], [8.697, 2.614, 5.778], [0.31, 8.079, 10.609], [8.28, 0.032, 5.805], [10.336, 0.521, 10.095], [7.12, 9.978, 12.208], [2.989, 5.608, 11.702], [8.994, 0.055, 9.291], [6.875, 0.849, 11.402], [2.17, 7.939, 12.53], [6.719, 10.214, 6.209], [3.318, 1.574, 5.951], [5.481, 2.404, 7.734], [9.352, 1.181, 14.073], [0.125, 0.923, 13.123], [8.514, 4.124, 6.336], [2.234, 9.965, 10.929], [6.064, 8.851, 5.585], [6.387, 3.654, 11.46], [7.251, 7.575, 12.762], [1.253, 4.799, 8.046], [3.438, 7.148, 11.804], [6.299, 2.406, 21.704], [7.131, 9.442, 19.725], [7.764, 2.404, 23.097], [7.464, 9.374, 14.88], [8.988, 2.921, 18.807], [1.046, 5.907, 21.707], [1.046, 9.411, 21.704], [1.049, 2.41, 21.714], [9.022, 9.42, 21.506], [3.81, 7.66, 23.463], [5.702, 0.683, 19.938], [3.365, 2.055, 17.976], [3.686, 9.662, 18.586], [6.616, 4.152, 23.526], [3.773, 9.421, 21.507], [7.187, 0.189, 16.196], [6.336, 4.142, 19.965], [3.808, 4.158, 23.473], [5.186, 7.655, 21.997], [7.769, 5.903, 23.095], [2.342, 4.721, 18.023], [1.371, 7.659, 23.516], [9.024, 2.407, 21.514], [5.18, 0.657, 21.996], [4.714, 7.813, 17.817], [2.975, 7.76, 16.616], [6.462, 1.979, 17.852], [10.43, 0.66, 21.999], [0.846, 6.819, 17.404], [1.508, 5.964, 19.242], [9.665, 8.116, 17.831], [6.622, 7.654, 23.522], [9.983, 1.106, 18.337], [4.774, 0.755, 17.969], [7.769, 9.408, 23.093], [2.016, 9.219, 19.619], [9.104, 10.083, 17.316], [0.553, 2.188, 17.102], [2.518, 5.907, 23.093], [6.296, 9.406, 21.707], [2.517, 2.408, 23.101], [9.056, 4.158, 23.47], [0.678, 0.369, 19.713], [1.364, 0.656, 23.525], [8.303, 0.59, 19.581], [5.709, 6.06, 18.011], [5.709, 7.773, 19.911], [2.934, 7.36, 19.273], [9.056, 0.656, 23.471], [8.635, 5.248, 18.598], [0.062, 4.436, 19.765], [6.947, 6.023, 19.483], [6.613, 0.657, 23.522], [9.039, 3.564, 14.175], [3.806, 0.66, 23.47], [1.368, 4.16, 23.528], [10.434, 7.659, 21.994], [7.136, 2.297, 19.669], [7.231, 7.406, 15.05], [10.432, 4.156, 22.002], [1.188, 9.07, 17.654], [9.023, 5.909, 21.51], [9.06, 7.66, 23.463], [3.776, 5.904, 21.51], [2.517, 9.411, 23.091], [3.773, 2.412, 21.515], [5.181, 4.153, 22.001], [0.024, 1.952, 11.888], [6.297, 5.902, 21.711], [2.245, 3.133, 16.889], [8.216, 7.84, 19.204], [5.544, 7.655, 15.96], [0.624, 2.882, 9.829], [3.935, 1.216, 13.315], [2.973, 3.092, 15.027], [6.302, 9.483, 17.902], [7.796, 2.02, 15.552], [9.409, 4.234, 19.028], [4.594, 0.476, 12.387], [5.199, 0.405, 16.065], [1.758, 7.877, 17.145], [0.389, 7.751, 19.826], [7.469, 5.277, 14.923], [4.033, 9.193, 14.833], [6.744, 4.011, 16.684], [8.712, 2.289, 14.587], [8.698, 7.379, 16.364], [1.448, 1.295, 13.972], [0.182, 1.803, 10.543], [8.503, 4.828, 14.166]]}, "structure_after_r2SCAN": {"cell_angstrom": [10.5, 10.5, 29.0], "elements": "O O O O Si O Si O O O O O Si O O Si Si Si O Si Si O O O Si O Si O O Si O O O Si O O O O O Si Si O O Si O O O O O Si Si O O O O O O Si Si O Si O O O Si Si O O Si O O Si O Hf Hf O O O O O O O O O O O O Hf O O Hf Hf O O O Hf Hf O O Hf O Hf Hf O Hf Hf Hf Hf O O Hf O Hf O O O O O O O O O O Hf O O O O Hf Hf Hf Hf O O O O Hf O Hf O O Hf O O O O O O O B B O B O O Ag Ag B O O B B", "tags": "010011110010000101000110111100010010000011101100100010111111000110101101212112222211122112221222111211121121112222121111211121222112122222212111111111111111111111", "positions_angstrom": [[7.958, 3.794, 7.833], [6.169, 8.59, 10.278], [5.118, 6.359, 5.533], [9.864, 5.05, 6.282], [3.11, 9.213, 9.773], [3.077, 3.764, 9.764], [3.358, 4.051, 11.362], [4.772, 9.629, 12.59], [9.252, 0.925, 7.984], [0.346, 1.408, 5.851], [4.865, 3.751, 11.854], [6.62, 9.999, 7.847], [1.799, 3.466, 8.795], [5.679, 4.941, 7.621], [5.818, 0.955, 5.674], [1.187, 8.915, 11.696], [1.825, 1.175, 6.529], [6.058, 8.629, 11.959], [1.164, 7.209, 6.74], [4.845, 2.131, 6.224], [5.746, 4.946, 5.989], [6.44, 3.542, 9.867], [7.212, 2.329, 12.059], [1.703, 10.051, 6.534], [2.798, 2.219, 13.632], [4.965, 7.31, 12.356], [8.074, 6.262, 12.059], [7.112, 4.996, 11.89], [5.318, 7.782, 7.862], [0.31, 5.913, 7.314], [3.46, 8.271, 6.188], [5.282, 0.984, 11.247], [8.858, 8.914, 9.013], [5.643, 9.071, 8.796], [3.551, 7.755, 10.299], [2.117, 8.838, 8.613], [7.311, 4.863, 5.524], [4.976, 3.59, 5.472], [1.847, 2.175, 7.817], [2.095, 8.552, 7.014], [9.579, 7.574, 9.631], [0.265, 9.8, 12.692], [7.762, 0.721, 10.034], [9.296, 1.217, 6.355], [9.126, 5.755, 13.204], [2.461, 3.124, 12.331], [4.357, 10.012, 9.114], [9.771, 6.56, 8.339], [8.643, 6.724, 10.643], [6.4, 3.652, 8.305], [5.002, 7.804, 6.262], [8.697, 2.614, 5.778], [0.317, 8.055, 10.604], [8.28, 0.032, 5.805], [10.39, 0.503, 10.065], [7.152, 9.96, 12.19], [3.022, 5.588, 11.683], [9.032, 0.049, 9.286], [6.919, 0.84, 11.392], [2.192, 7.901, 12.516], [6.719, 10.214, 6.209], [3.318, 1.574, 5.951], [5.481, 2.404, 7.734], [9.458, 1.175, 14.108], [0.191, 0.879, 13.115], [8.514, 4.124, 6.336], [2.248, 9.939, 10.936], [6.064, 8.851, 5.585], [6.412, 3.63, 11.455], [7.281, 7.549, 12.738], [1.253, 4.799, 8.046], [3.465, 7.126, 11.786], [6.408, 2.406, 21.617], [7.201, 9.451, 19.629], [7.873, 2.404, 23.01], [7.548, 9.344, 14.812], [9.033, 2.932, 18.734], [1.155, 5.907, 21.62], [1.155, 9.411, 21.617], [1.158, 2.41, 21.627], [9.131, 9.42, 21.419], [3.919, 7.66, 23.376], [5.756, 0.68, 19.849], [3.356, 1.979, 17.877], [3.749, 9.642, 18.497], [6.725, 4.152, 23.439], [3.882, 9.421, 21.42], [7.26, 0.164, 16.105], [6.4, 4.156, 19.89], [3.917, 4.158, 23.386], [5.295, 7.655, 21.91], [7.878, 5.903, 23.008], [2.43, 4.7, 17.966], [1.48, 7.659, 23.429], [9.133, 2.407, 21.428], [5.289, 0.657, 21.909], [4.778, 7.804, 17.739], [3.044, 7.726, 16.549], [6.462, 2.02, 17.777], [10.539, 0.66, 21.912], [0.91, 6.792, 17.334], [1.582, 5.951, 19.161], [9.724, 8.096, 17.74], [6.73, 7.654, 23.435], [10.02, 1.11, 18.263], [4.823, 0.739, 17.867], [7.878, 9.408, 23.006], [2.076, 9.215, 19.518], [9.155, 10.067, 17.256], [0.568, 2.215, 17.033], [2.627, 5.907, 23.006], [6.405, 9.406, 21.62], [2.626, 2.408, 23.014], [9.165, 4.158, 23.383], [0.732, 0.372, 19.62], [1.474, 0.656, 23.438], [8.352, 0.611, 19.51], [5.785, 6.052, 17.942], [5.791, 7.779, 19.825], [2.996, 7.35, 19.207], [9.164, 0.656, 23.384], [8.732, 5.274, 18.534], [0.142, 4.417, 19.685], [7.026, 6.028, 19.396], [6.722, 0.657, 23.435], [9.152, 3.564, 14.17], [3.916, 0.66, 23.382], [1.477, 4.16, 23.441], [10.542, 7.659, 21.907], [7.172, 2.31, 19.564], [7.285, 7.386, 14.979], [10.541, 4.156, 21.915], [1.252, 9.045, 17.561], [9.132, 5.909, 21.423], [9.17, 7.66, 23.376], [3.885, 5.904, 21.423], [2.626, 9.411, 23.004], [3.882, 2.412, 21.428], [5.29, 4.153, 21.914], [0.047, 1.904, 11.884], [6.406, 5.902, 21.624], [2.274, 3.122, 16.82], [8.285, 7.852, 19.122], [5.615, 7.65, 15.902], [0.639, 2.877, 9.839], [4.037, 1.236, 13.292], [3.023, 3.079, 14.978], [6.363, 9.502, 17.818], [7.878, 2.026, 15.541], [9.48, 4.234, 18.952], [4.652, 0.474, 12.357], [5.274, 0.391, 15.976], [1.821, 7.847, 17.068], [0.464, 7.742, 19.75], [7.529, 5.262, 14.848], [4.055, 9.153, 14.768], [6.716, 4.009, 16.563], [8.816, 2.292, 14.594], [8.756, 7.354, 16.29], [1.549, 1.223, 13.918], [0.216, 1.781, 10.536], [8.583, 4.812, 14.116]]}, "run_times": ["melt and quench of 2 cells with the learned potential PET-MAD, 64 runs (162 atoms): 2,825 to 5,617 s each on 4 vCPUs (AMD EPYC, Intel Xeon).", "r²SCAN relaxation, 127 runs (162 atoms): 125 to 1,172 s each on 16 vCPUs (AMD EPYC, Intel Xeon).", "HSE06 single point, 4 runs (162 atoms): 470 to 717 s each on 16 vCPUs (AMD EPYC, Intel Xeon)."]}